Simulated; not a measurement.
{"formula": "Zn8Se7S", "space_group": "F-43m", "property": "vacancy", "of": {"defect": "Se vacancy", "site": ["Se", "4a", 0, 0, 0], "charge": 0}, "method": {"name": "r²SCAN supercell, relaxed in a fixed cell", "program": "dft", "known_error": "In 25 pure metals the vacancy's energy was 0.3 eV from the measured one on average and up to 1.1 eV off, and five vacancies other than O's in compounds with a gap were 0.2 to 1.1 eV too low; no alloy or metallic compound was checked, and of magnetic compounds only two oxides, whose O vacancies were 0.3 and 0.9 eV too high."}, "notes": ["It is in a supercell of 64 atoms that repeats every 11.3 Å.", "In the compound the chemical potential of Se is at most its element's, and wherever it is lower, the vacancy costs less by as much.", "Only the neutral defect was calculated, though in a crystal with a gap a charged one may cost less.", "An element's sites are numbered in the order in which the structure lists them.", "The remaining notes are on the crystal's structure and ground state.", "The gap in r²SCAN is typically 20 to 30% too narrow, by our tests."], "structure": {"cell": {"a": 11.264}, "sites": [["Zn", "16e", 0.1252, 0.1252, 0.1252], ["Zn", "16e", 0.6216, 0.6216, 0.6216], ["Se", "4a", 0, 0, 0], ["Se", "24g", 0.5006, 0.25, 0.25], ["S", "4b", 0.5, 0.5, 0.5]], "relaxed_in": "r²SCAN", "starting_structure": "an ordered model of a disordered alloy, made by putting other elements into a structure from the Materials Project or the Crystallography Open Database and relaxing it with the learned potential PET-OMat"}, "values": {"formation_energy_with_its_atom_put_in_its_element_eV": 3.84, "the_same_with_no_atom_moved_eV": 4.54, "element_as": "trigonal Se (space group P3_121)", "change_of_net_moment_muB": 0.0}, "ground_state": {"method": "r²SCAN", "program": "dft", "energy_above_hull_meV_per_atom": 5, "magnetic_order": "none"}, "notes_on_the_results": {"notes": ["Of the sites that DFT relaxed, the cheapest is Se1.", "Relaxing moves the nearest atoms: 4 Zn by between 0.60 Å inwards and 0.51 Å outwards. The distances that shorten by 0.4 Å or more, to under 3.6 Å, are 3 Zn–Zn from 3.99 to 2.91 Å.", "The crystal's gap in r²SCAN is 1.91 eV, and the vacancy leaves no level deep in it, and no free electrons or holes. Its filled levels lie in the valence band or near it, so any electrons that it frees lie that low, which doesn't rule out a deep donor.", "A learned potential (PET-OMat) gave DFT its first guesses. It also pushed the atoms around this vacancy to look for other minima, and found two low ones. One of those led DFT to the form that counts. Such a search can miss a still lower one. Also relaxed: Se2 from its first guess, 0.02 eV higher (its largest move is Zn's 0.74 Å and its shortest new contact is Zn–Zn at 2.56 Å); Se1 from its first guess, 0.16 eV higher (its largest move is Zn's 0.40 Å and its shortest new contact is Zn–Zn at 3.33 Å); Se2 from a pushed guess, 0.19 eV higher (its largest move is Zn's 0.77 Å and its shortest new contact is Zn–Zn at 2.92 Å); Se2 from another pushed guess, 0.26 eV higher."]}, "run_times": {"this_property": ["The learned potential PET-OMat, relaxations of a supercell with a vacancy (63 atoms, 2 defect positions): 44 s on 16 vCPUs (AMD EPYC).", "r²SCAN relaxation in a fixed cell, 10 runs (4 k-points): from 12 s (63 atoms, 4 steps) to 61 s (63 atoms, 11 steps) on 16 vCPUs (AMD EPYC), summing to 5.2 min.", "r²SCAN single point, 16 runs (63 atoms): from 18 s (4 k-points, spin-polarised) to 51 s (3×3×3 k-mesh) on 16 vCPUs (AMD EPYC), summing to 7.9 min.", "r²SCAN single point, 8 runs: from 9 s (16 atoms, 16 k-points) to 94 s (63 atoms, 4 k-points, spin-polarised) on 4 vCPUs (AMD EPYC), summing to 7.5 min.", "Together these used 4.2 vCPU-hours.", "Its runs, timed or not, include those on the perfect crystal, but not any shared ones behind its element's energy."]}}